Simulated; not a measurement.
{"formula": "Ag2NiScF7", "space_group": "Imm2", "property": "piezoelectric response", "method": {"name": "r²SCAN+U (U = 2.4 eV on Ni), from the Berry phases and stresses of strained cells, the Born charges and the vibrations at Γ, at 0 K", "program": "dft", "known_error": "In our tests of r²SCAN on three crystals like wurtzite, d₃₃ was 2 to 20% from the measured one, and a soft crystal's coefficients, or those whose electrons' and atoms' parts largely cancel, can be much further off; none of those tests was on a magnet."}, "notes": ["The coefficients are the independent ones of one domain, in Voigt's notation, with x along a and y in the plane of a and b. e is for a held strain, and d for a free crystal.", "The remaining notes are on the crystal's structure and ground state.", "In our tests on five chlorides and bromides, the gap in r²SCAN with a U was up to 1.5 eV too narrow. We have tested no fluoride, whose gap may be several eV too narrow.", "r²SCAN+U can choose the wrong magnetic order, or give one to a crystal that really has none."], "caution": "Some of these results are doubtful; see the notes after them.", "values": {"largest_longitudinal_e_C_per_m2": null, "largest_longitudinal_d_pC_per_N": null, "largest_shear_d_pC_per_N": null, "size_of_hydrostatic_d_pC_per_N": null, "largest_longitudinal_g_mV_m_per_N": null, "largest_thickness_coupling_k2_percent": null, "largest_shear_thickness_coupling_k2_percent": null, "largest_clamped_film_e31f_C_per_m2": null, "largest_harvesting_figure_GPa": null, "e_C_per_m2": null, "d_pC_per_N": null}, "structure": {"cell": {"a": 7.432, "b": 10.525, "c": 7.778}, "sites": [["Ag", "4c", 0.2421, 0, 0], ["Ag", "4d", 0, 0.2658, 0.2105], ["Ni", "4c", 0.2481, 0, 0.4618], ["Sc", "4d", 0, 0.2481, 0.7148], ["F", "2a", 0, 0, 0.371], ["F", "2b", 0, 0.5, 0.0482], ["F", "4d", 0, 0.1545, 0.944], ["F", "4d", 0, 0.3487, 0.4907], ["F", "8e", 0.1978, 0.1325, 0.6392], ["F", "8e", 0.1999, 0.3666, 0.7848]], "relaxed_in": "r²SCAN+U (U = 2.4 eV on Ni)", "starting_structure": "a calculated one from the Materials Cloud three-dimensional crystals database, as copied in the data set Massive Atomic Diversity"}, "ground_state": {"method": "r²SCAN+U", "program": "dft", "energy_above_hull_meV_per_atom": 14, "magnetic_order": "antiferromagnetic"}, "notes_on_the_results": {"notes": ["No reliable coefficients were found. With the atoms free, the lowest eigenvalue of the elastic constants, which counts a shear's constant twice, is −4716.6 GPa. That rests on the vibration at 2 cm⁻¹, a small error in which would change it greatly, so the calculation can't tell whether the crystal is mechanically stable. The lowest eigenvalue belongs to the strain ε₆, with x along a and y in the plane of a and b. What the strained cells gave in r²SCAN+U follows. Those numbers are for a cell that is held in this shape, and don't count as results. Elastic constants, with the atoms free and no field: C₁₁ = 130, C₁₂ = 66.6, C₁₃ = 52.7, C₂₂ = 103, C₂₃ = 56.0, C₃₃ = 84.3, C₄₄ = 26.4, C₅₅ = 22.8 and C₆₆ = −2358 GPa. Piezoelectric stress coefficients, with x along a and y in the plane of a and b: e₁₅ = −0.09, e₂₄ = −0.36, e₃₁ = −0.02, e₃₂ = 0.33 and e₃₃ = 0.67 C/m².", "The lowest vibration at Γ, at 2 cm⁻¹, is too near zero to tell whether the crystal would distort."]}, "run_times": {"this_property": ["r²SCAN+U finite-difference Γ-point phonons with their ground state (22 atoms, 48 k-points, spin-polarised): 78 min on 16 vCPUs (AMD EPYC).", "r²SCAN+U single point with Berry-phase polarisation, 50 runs (22 atoms, 4×4×4 k-mesh, spin-polarised): 92 s to 3.2 min each on 16 vCPUs (AMD EPYC), summing to 1.9 h.", "HSE06 single point (22 atoms, 16 k-points, spin-polarised): 94 s on 16 vCPUs (AMD EPYC).", "HSE06 DFPT permittivity and Born charges with their ground state (22 atoms, 16 k-points, spin-polarised): 17 min on 32 vCPUs (AMD EPYC).", "Together these used 61 vCPU-hours."]}}